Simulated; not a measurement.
{"formula": "MoS2", "space_group": "P6_3/mmc", "property": "refractive index and optical absorption", "method": {"name": "r²SCAN+rVV10 by independent particles, moved to HSE06's gap, without excitons, local fields, phonons or spin–orbit coupling", "program": "dft", "known_error": "In our tests on 54 crystals with direct gaps over 1.2 eV, it missed the refractive index measured below the gap by 3% on average, while Abbe numbers were about a quarter too high, and absorption near the edge was often only half the measured."}, "notes": ["Local fields would lower the index and the absorption most for light polarised perpendicular to its layers. In our tests on four layered semiconductors, that index less the one within the layers was 0.2 to 0.6 too high, so a large birefringence may be half the real one, and a small one many times too small or of the wrong sign.", "The onsets share the error of HSE06's gap. In our tests on 150 semiconductors to which it gave 1 to 4 eV, HSE06 missed the measured gap by 0.3 eV on average, and was up to about 1 eV too narrow in ionic ones.", "The remaining notes are on the crystal's structure and ground state.", "A crystal with this formula and space group has been made, but this one began from another, predicted structure, and needn't have the same arrangement of atoms.", "The gap in r²SCAN+rVV10 is typically 20 to 30% too narrow, by our tests."], "values": {"refractive_index_at_long_wavelengths": 3.28, "electronic_permittivity": 10.8, "refractive_index_at_589_nm": 4.15, "refractive_index_at_589_nm_by_polarisation": {"across c": 4.66, "along c": 2.87}, "birefringence_at_long_wavelengths": 0.834, "birefringence_at_589_nm": 1.793, "abbe_number": null, "onset_of_direct_absorption_at_1_per_μm_eV": 2.17, "onset_above_band_gap_eV": 0.42, "onset_of_direct_absorption_at_10_per_μm_eV": 2.18, "direct_absorption_at_589_nm_per_μm": 0, "efficiency_of_an_ideal_solar_cell_0.5_μm_thick_by_direct_absorption_percent": 14.8}, "measured": ["Measured: electronic permittivity 6.25 (2H, single crystal, along c, 298 K, infrared reflectance).", "Measured: electronic permittivity 15.2 (single crystal, in the basal plane, oscillator fit to polarized infrared reflectance).", "Measured: refractive index 4.7 (hexagonal, at 589 nm, single value for anisotropic crystal).", "Measured: refractive index 4.336 (2H, at 852 nm, in the basal plane).", "Measured: refractive index 4.7 (molybdenite, at 589.3 nm).", "Measured: refractive index 4.336 (molybdenite, in the basal plane).", "Measured: size of the birefringence 1.34 (layered, uniaxial, at 1550 nm, optically negative, spectroscopic ellipsometry)."], "structure": {"cell": {"a": 3.171, "c": 13.567}, "sites": [["Mo", "2c", "1/3", "2/3", 0.25], ["S", "4e", 0, 0, 0.1353]], "relaxed_in": "r²SCAN+rVV10", "starting_structure": "a calculated one from the Alexandria database"}, "ground_state": {"method": "r²SCAN+rVV10", "program": "dft", "energy_above_hull_meV_per_atom": 24, "magnetic_order": "none"}, "notes_on_the_results": {"notes": ["Every transition is moved up by 0.35 eV, which makes the least direct gap 2.17 eV, as in HSE06. The band gap in HSE06 is 1.75 eV, and without phonons nothing is absorbed between the two.", "The transition across r²SCAN+rVV10's least direct gap, at H, is allowed: its Kane energy 2|p|²/m is 2.76 eV, as a mean over polarisations (4.1 across c and 0.00 along c). Several states lie at each end, and the Kane energy is summed over those at one end.", "Some polarisation reaches 1 per μm at 2.17 eV, and at 2.91 eV all of them do, a spread of 0.74 eV. By axis, it is first reached at 2.17 eV across c and 2.91 eV along c.", "Up to 9 eV, the mean ε₂, smoothed, has peaks of 21 at 3.3 eV and 12 at 6.2 eV.", "The mean index rises by 0.2775 from 656 to 486 nm, for an Abbe number of 11.4, which doesn't count, since the crystal absorbs at or near those wavelengths.", "Sunlight (AM1.5G) offers 21.2 mA/cm² above the band gap of 1.75 eV, of which a film 500 nm thick on a mirror, with no reflection at its front, absorbs 11.2 by direct transitions. With only the radiative loss of a perfect absorber with that gap, a film's efficiency would be 14.8%. With so indirect a gap a real film also absorbs with a phonon's help, as silicon does, and could be far more efficient.", "The remaining notes are on the crystal's structure and ground state.", "The crystal lies 24 meV per atom above another structure of this formula, a measured one (COD 1531960) in space group P6_3/mmc too but with its atoms arranged differently."]}, "run_times": {"this_property": ["HSE06 single point with band energies (6 atoms, 162 k-points, bands at 1 k-point): 9 s on 16 vCPUs (AMD EPYC).", "r²SCAN+rVV10 single point with independent-particle optics, 2 runs (6 atoms, 162 k-points): 7 s (1 k-point for the optics, 21 empty bands) and 78 s (34 empty bands) on 4 vCPUs (AMD EPYC).", "Together these used 8.1 vCPU-minutes."]}}